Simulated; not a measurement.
{"formula": "Rb2NaIrH6", "space_group": "Fm-3m", "property": "spin–orbit splittings at the band edges", "method": {"name": "r²SCAN with spin–orbit coupling", "program": "dft", "known_error": "In our tests on 11 semiconductors with no atom heavier than tellurium, r²SCAN's split-off energies were typically 5% under the measured ones (in Carrier and Wei, arXiv:cond-mat/0403409), while its gaps are usually too narrow, and its spin splittings have had only one test against measurement (Sakano et al., arXiv:1205.3005)."}, "notes": ["The bands, and so the gap, were made self-consistent with spin–orbit coupling, with no atom moved.", "The crystal has an inversion, which with time reversal keeps every level twofold, so no band's spins are split.", "The remaining notes are on the crystal's structure and ground state.", "The gap in r²SCAN is typically 20 to 30% too narrow, by our tests.", "With spin–orbit coupling a gap in r²SCAN is usually too narrow, so it needn't be nearer the real one than the gap without."], "values": {"r²SCAN_gap_without_the_coupling_eV": 2.63, "r²SCAN_gap_with_the_coupling_eV": 2.27, "valence_top_at": "Γ", "conduction_bottom_at": "X", "valence_split_off_energy_eV": 0.62, "valence_spin_splitting_meV": 0, "valence_spin_splitting_coefficient_α_eV_Å": 0, "conduction_spin_splitting_meV": 0, "conduction_spin_splitting_coefficient_α_eV_Å": 0}, "structure": {"cell": {"a": 8.301}, "sites": [["Rb", "8c", 0.25, 0.25, 0.25], ["Na", "4a", 0, 0, 0], ["Ir", "4b", 0.5, 0.5, 0.5], ["H", "24e", 0.2964, 0, 0]], "relaxed_in": "r²SCAN", "starting_structure": "a calculated one from the Alexandria database"}, "ground_state": {"method": "r²SCAN", "program": "dft", "energy_above_hull_meV_per_atom": 26, "magnetic_order": "none"}, "notes_on_the_results": {"notes": ["Without the coupling, the valence edge at Γ is a threefold level. With it, the edge there is twofold, counting spins, and a fourfold level lies 617 meV lower, which is the split-off energy. The coupling has the reverse of its sign in p orbitals, so papers often give this energy a minus sign.", "Without the coupling, the conduction edge isn't a threefold level that lies clear of the other bands, so it gets no split-off energy."]}, "run_times": {"this_property": ["r²SCAN+SOC single point with band energies (10 atoms, 4×4×4 k-mesh, with a search for the band edges over many further k-points): 7 s on 16 vCPUs (Intel Xeon)."]}}